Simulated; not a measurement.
{"formula": "LaMg3Sb3", "space_group": "R-3", "property": "band gap under pressure", "method": {"name": "r²SCAN+rVV10, from cells of slightly less and more volume with the shape and atoms relaxed, at 0 K", "program": "dft", "known_error": "In our tests of r²SCAN on nine mostly stiff crystals without moments, the gap's dE/d ln V was on average 1.0 eV from the measured one and its dE/dP 7 meV per GPa, though a soft crystal's error per GPa can be many times that."}, "notes": ["The slopes leave out spin–orbit coupling, which can change them.", "The remaining notes are on the crystal's structure and ground state.", "Without spin–orbit coupling, a narrow gap in r²SCAN+rVV10 of a compound of Sb, Te, Hg or Tl can be too wide as well as too narrow.", "With spin–orbit coupling a gap in r²SCAN+rVV10 is usually too narrow, so it needn't be nearer the real one than the gap without."], "caution": "Some of these results are doubtful; see the notes after them.", "values": {"gap_slope_with_pressure_meV_per_GPa": -26.0, "gap_slope_with_log_volume_eV": 1.12, "least_direct_gap_slope_with_log_volume_eV": 0.25, "hydrostatic_bulk_modulus_GPa": 43.1}, "structure": {"cell": {"a": 8.122, "c": 22.649}, "sites": [["La", "6c", 0, 0, 0.1662], ["Mg", "18f", 0.0041, 0.3263, 0.6221], ["Sb", "18f", 0.0027, 0.3416, 0.4174]], "relaxed_in": "r²SCAN+rVV10", "starting_structure": "a calculated one from the Alexandria database"}, "ground_state": {"method": "r²SCAN+rVV10", "program": "dft", "energy_above_hull_meV_per_atom": 0, "band_gap_eV": 1.03, "band_gap_with_spin_orbit_eV": 0.89, "magnetic_order": "none"}, "notes_on_the_results": {"notes": ["With 2% less and more volume (steps of 0.02 in ln V), and the shape and atoms relaxed, the pressure changes by +0.89 and −0.83 GPa, which is a bulk modulus of 43.1 GPa. Each 1% of volume changes a by 0.30% and c by 0.39%.", "The r²SCAN+rVV10 gap changes by −23 meV when squeezed and by +22 meV when stretched, so dE/d ln V is 1.12 eV and dE/dP is −26.0 meV per GPa.", "The least direct gap changes by −6 meV when squeezed and by +4 meV when stretched, so its dE/d ln V is 0.25 eV and its dE/dP is −5.8 meV per GPa.", "A slope of under 1 eV in the volume is within the method's error, so even its sign is unsure."]}, "run_times": {"this_property": ["r²SCAN+rVV10 relaxation in a fixed cell, 5 runs (14 atoms, 98 k-points): from 8 s (1 step) to 21 s (4 steps) on 16 vCPUs (AMD EPYC), summing to 64 s.", "r²SCAN+rVV10 single point with band energies, 2 runs (14 atoms, 25 k-points, bands at 17 k-points): 12 to 13 s each on 4 vCPUs (AMD EPYC).", "r²SCAN+rVV10 single point with band energies (14 atoms, 25 k-points, bands at 33 k-points): 9 s on 16 vCPUs (AMD EPYC).", "Together these used 21 vCPU-minutes."]}}